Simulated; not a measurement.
{"material": "amorphous SiO₂/largely crystalline HfO₂ with an oxide layer of 75% Ca and 25% V", "family": "dipole layers between amorphous silica and largely crystalline hafnia", "design": {"dopant": "Ca", "codopant": "V", "share": 25}, "added_cations_1e14_per_cm2": {"Ca": 5.44, "V": 1.81}, "method": "Learned potentials made this structure. NEP89 quenched the two films, and PET-MAD relaxed them, and then, with every mass set to 25 u, melted the middle of the stack at 5000 K, held it at 3200 K for 4.5 ps, cooled it to 1400 K in 9 ps and then to 100 K, and relaxed it. r²SCAN at 500 eV (PAW, Γ point, dipole correction) then relaxed it for up to 12 steps, towards 0.12 eV/Å. Atoms tagged 0 stayed where the potentials put them, and those tagged 2 moved as one body. The undoped stacks' and crystalline oxides' values were calculated beforehand in the DFT code, with the same PAW files. A threshold shift is the vacuum step of a blank, which is the same stack with a layer of HfO₂, less this stack's.", "check_against_measurements": "This method missed its check: for six elements, differences between mean shifts were 0.32 V off, where 0.25 was allowed and predicting no change gives 0.44. That supports a large change's direction, and not its size. The other quantities are unchecked. No measured shift was compared for Ca. No measured shift was compared for V.", "limits": "There is no silicon channel, gate metal or fixed charge, and the layer was put at the interface by hand. The potentials have no explicit long-range electrostatics. PET-MAD's energies favour large dipoles more than r²SCAN's do, so it probably exaggerates differences between layers. The slab's free faces can set its gap. The melt's height is fixed by an assumed volume for each oxide, which the added thickness mostly repeats.", "note": "This is one small glass. Its step scatters from glass to glass by 0.6 to 1.2 V, depending on the layer, so only the mean of many is a prediction. A state's shares are as the DFT code divides it among the atoms, and another division would give other shares.", "zero_of_the_shifts": "The blank only adds HfO₂ to HfO₂, which should shift nothing, yet its vacuum step lies 0.26 ± 0.05 V from that of the stack with no layer, for an unknown cause. So the zero of these shifts is unsure by about that much, and those from the blank were mostly more negative than the measured ones.", "threshold_shift_of_all_cells_V": {"mean": -0.585, "standard_error": 0.078, "cells": 127, "mean_from_the_stack_with_no_layer": -0.326}, "r2SCAN": {"vacuum_step_hafnia_less_silica_eV": -0.928, "slab_gap_eV": 2.438, "highest_filled_state_shares": {"O": 0.94, "Si": 0.0, "Hf": 0.05, "Ca": 0.0, "V": 0.0}, "lowest_empty_state_shares": {"O": 0.26, "Si": 0.02, "Hf": 0.0, "Ca": 0.01, "V": 0.71}, "threshold_shift_V": -0.747, "largest_force_left_eV_per_angstrom": 0.06, "dopants": {"Ca": {"effective_coordination_number": 4.98, "oxygen_bond_angstrom": 2.347, "share_of_its_oxygens_on_Si": 0.29, "share_of_its_oxygens_on_Hf": 0.68}, "V": {"effective_coordination_number": 3.69, "oxygen_bond_angstrom": 1.696, "share_of_its_oxygens_on_Si": 0.38, "share_of_its_oxygens_on_Hf": 0.0}}, "Si_O_Si_bridges": 43, "oxygens_on_one_Si": 10, "O_O_bonds": 0}, "structure_from_the_learned_potentials": {"cell_angstrom": [10.5, 10.5, 29.0], "elements": "O O O Si O O O Si Si Si O O O O Si O O O O O O O O O O Si Si O O O Si Si O Si O O Si O O O Si Si Si O Si O O Si O O O O O O O O Si O Si O O Si Si O Si O Si Si O Si O O O Hf O O Hf O O Hf O O O Hf O O Hf Hf Hf O O Hf Hf O O O Hf Hf O O O O O O O Hf O Hf Hf Hf O O O O O O O Hf O O Hf O O Hf O Hf O O O Hf Hf O Hf O O O O O O O O Hf Hf O Ca Ca Ca Ca V O O O O Ca Ca V O O O O O O O", "tags": "1001110110101101100000101001101011100010000010100111001000101100001101112212211111121222211122112122221221111212122211112211211111112121122221211111111111111111111", "positions_angstrom": [[6.866, 1.415, 11.526], [8.244, 7.063, 5.101], [1.873, 1.411, 6.92], [6.064, 3.104, 14.405], [3.103, 5.28, 13.95], [2.194, 6.035, 10.078], [1.326, 9.439, 7.189], [7.731, 5.644, 11.084], [10.338, 2.939, 9.444], [7.905, 9.722, 8.396], [5.474, 3.225, 12.824], [9.821, 8.393, 6.379], [9.038, 7.96, 13.122], [9.31, 6.045, 11.363], [4.308, 3.884, 6.309], [1.091, 0.147, 11.57], [5.85, 3.097, 9.968], [9.495, 9.501, 8.726], [7.973, 9.884, 5.186], [5.726, 4.216, 5.586], [7.394, 2.097, 5.453], [3.8, 10.243, 7.414], [1.35, 3.474, 9.568], [7.485, 3.846, 7.503], [7.48, 5.773, 9.448], [7.238, 3.66, 5.89], [0.405, 1.994, 6.67], [1.5, 4.256, 12.02], [7.62, 4.053, 11.546], [1.698, 5.361, 7.656], [7.584, 8.575, 13.457], [2.68, 9.256, 8.037], [3.654, 3.981, 10.496], [1.66, 9.209, 11.082], [9.984, 2.094, 10.762], [7.784, 0.582, 7.516], [1.443, 4.853, 6.126], [3.001, 4.612, 5.615], [7.983, 9.683, 14.664], [8.394, 4.509, 5.111], [8.338, 4.94, 8.361], [3.43, 1.327, 7.31], [1.965, 6.646, 8.595], [0.536, 7.417, 8.652], [7.408, 10.444, 11.222], [4.382, 4.26, 7.913], [9.38, 4.196, 9.33], [0.031, 8.687, 7.782], [7.431, 8.528, 7.358], [2.237, 9.489, 9.593], [6.757, 9.462, 12.346], [1.292, 9.179, 14.386], [0.649, 3.451, 6.033], [0.347, 5.81, 5.322], [7.064, 9.877, 9.754], [4.195, 2.248, 6.222], [9.213, 5.822, 5.637], [9.158, 5.789, 7.264], [6.428, 2.978, 11.48], [9.852, 1.128, 5.789], [2.929, 8.778, 11.975], [2.134, 4.476, 10.557], [8.248, 0.815, 5.962], [3.086, 7.684, 7.977], [8.273, 8.459, 5.943], [10.147, 2.132, 8.065], [10.132, 7.06, 12.281], [4.433, 3.316, 9.247], [3.798, 1.894, 8.782], [10.194, 0.899, 11.811], [0.526, 8.072, 11.375], [6.72, 6.536, 11.901], [9.22, 1.108, 21.623], [5.297, 9.944, 22.324], [0.741, 4.439, 18.931], [4.023, 2.802, 23.521], [5.496, 6.265, 22.011], [9.342, 1.561, 18.632], [9.562, 7.908, 21.196], [2.586, 4.381, 19.709], [3.893, 3.772, 18.411], [9.075, 6.493, 18.895], [1.497, 0.972, 17.644], [2.916, 7.827, 23.268], [0.432, 6.304, 13.514], [1.128, 4.478, 21.828], [5.39, 2.731, 21.981], [7.85, 1.065, 23.159], [0.459, 6.474, 21.811], [10.126, 0.317, 16.078], [5.471, 9.575, 16.288], [7.071, 8.304, 16.304], [2.676, 4.48, 23.131], [3.477, 9.782, 23.716], [9.031, 3.908, 21.338], [10.272, 5.329, 16.529], [0.058, 2.676, 22.088], [10.281, 10.16, 18.058], [6.095, 8.213, 22.813], [6.945, 6.052, 23.509], [3.882, 4.385, 21.486], [6.41, 4.45, 21.604], [8.997, 9.834, 19.818], [8.81, 9.586, 23.122], [1.222, 8.422, 22.358], [3.477, 7.348, 19.475], [6.72, 1.004, 17.839], [5.335, 9.961, 18.215], [7.672, 1.083, 19.6], [8.071, 7.686, 22.683], [4.23, 1.171, 18.275], [9.219, 2.734, 23.641], [6.292, 7.867, 18.114], [1.545, 2.81, 23.693], [1.646, 6.236, 23.572], [1.2, 0.819, 22.153], [8.472, 9.118, 17.47], [8.249, 4.803, 16.076], [6.815, 4.533, 14.613], [7.052, 4.241, 17.517], [10.307, 9.915, 21.56], [3.95, 7.855, 21.61], [6.444, 9.743, 19.937], [2.52, 0.788, 19.328], [6.234, 0.122, 23.899], [0.483, 6.276, 18.094], [7.23, 6.977, 20.945], [0.985, 10.047, 19.822], [8.229, 6.77, 15.816], [7.972, 8.116, 19.369], [5.474, 2.809, 17.778], [3.409, 0.194, 14.03], [7.982, 4.378, 23.006], [1.856, 6.484, 20.367], [6.513, 1.003, 21.594], [3.611, 9.331, 19.094], [0.484, 8.268, 17.529], [6.744, 2.817, 23.489], [9.375, 6.111, 23.019], [3.9, 1.005, 21.645], [4.101, 6.093, 23.53], [8.85, 1.19, 14.884], [2.775, 1.201, 23.292], [6.363, 2.712, 19.744], [5.241, 6.143, 13.478], [0.185, 2.937, 17.403], [1.619, 1.023, 15.094], [5.558, 10.494, 14.324], [1.578, 4.787, 13.707], [3.824, 7.964, 14.393], [2.58, 6.275, 18.063], [6.441, 7.84, 14.299], [1.981, 2.486, 20.2], [10.251, 7.886, 15.382], [7.574, 4.807, 19.677], [2.846, 9.086, 13.732], [10.127, 1.354, 13.365], [5.114, 2.778, 15.673], [6.989, 1.761, 14.287], [1.295, 3.482, 14.705], [4.895, 6.152, 19.955], [8.985, 10.362, 11.522], [9.05, 2.952, 15.745]]}, "structure_after_r2SCAN": {"cell_angstrom": [10.5, 10.5, 29.0], "elements": "O O O Si O O O Si Si Si O O O O Si O O O O O O O O O O Si Si O O O Si Si O Si O O Si O O O Si Si Si O Si O O Si O O O O O O O O Si O Si O O Si Si O Si O Si Si O Si O O O Hf O O Hf O O Hf O O O Hf O O Hf Hf Hf O O Hf Hf O O O Hf Hf O O O O O O O Hf O Hf Hf Hf O O O O O O O Hf O O Hf O O Hf O Hf O O O Hf Hf O Hf O O O O O O O O Hf Hf O Ca Ca Ca Ca V O O O O Ca Ca V O O O O O O O", "tags": "1001110110101101100000101001101011100010000010100111001000101100001101112212211111121222211122112122221221111212122211112211211111112121122221211111111111111111111", "positions_angstrom": [[7.032, 1.55, 11.523], [8.244, 7.063, 5.101], [1.873, 1.411, 6.92], [6.303, 3.412, 14.401], [3.234, 5.528, 13.704], [2.223, 6.04, 10.07], [1.326, 9.439, 7.189], [7.781, 5.781, 11.064], [10.371, 2.978, 9.417], [7.905, 9.722, 8.396], [5.64, 3.363, 12.847], [9.821, 8.393, 6.379], [9.166, 8.126, 13.153], [9.351, 6.229, 11.342], [4.308, 3.884, 6.309], [1.219, 0.269, 11.553], [5.882, 3.143, 9.974], [9.495, 9.501, 8.726], [7.973, 9.884, 5.186], [5.726, 4.216, 5.586], [7.394, 2.097, 5.453], [3.8, 10.243, 7.414], [1.385, 3.503, 9.531], [7.485, 3.846, 7.503], [7.517, 5.838, 9.424], [7.238, 3.66, 5.89], [0.405, 1.994, 6.67], [1.515, 4.3, 12.016], [7.716, 4.182, 11.496], [1.698, 5.361, 7.656], [7.779, 8.852, 13.534], [2.68, 9.256, 8.037], [3.669, 3.965, 10.506], [1.781, 9.314, 11.114], [10.031, 2.171, 10.748], [7.784, 0.582, 7.516], [1.443, 4.853, 6.126], [3.001, 4.612, 5.615], [8.249, 9.993, 14.657], [8.394, 4.509, 5.111], [8.338, 4.94, 8.361], [3.43, 1.327, 7.31], [1.965, 6.646, 8.595], [0.536, 7.417, 8.652], [7.544, 10.566, 11.218], [4.382, 4.26, 7.913], [9.412, 4.231, 9.311], [0.031, 8.687, 7.782], [7.431, 8.528, 7.358], [2.292, 9.518, 9.595], [6.902, 9.641, 12.389], [1.474, 9.443, 14.384], [0.649, 3.451, 6.033], [0.347, 5.81, 5.322], [7.126, 9.944, 9.784], [4.195, 2.248, 6.222], [9.213, 5.822, 5.637], [9.158, 5.789, 7.264], [6.533, 3.099, 11.468], [9.852, 1.128, 5.789], [3.068, 8.935, 12.01], [2.159, 4.484, 10.548], [8.248, 0.815, 5.962], [3.086, 7.684, 7.977], [8.273, 8.459, 5.943], [10.147, 2.132, 8.065], [10.207, 7.199, 12.284], [4.451, 3.314, 9.255], [3.798, 1.894, 8.782], [10.314, 1.004, 11.804], [0.65, 8.18, 11.399], [6.754, 6.656, 11.87], [9.528, 1.639, 21.632], [5.605, 10.476, 22.332], [1.088, 4.925, 18.918], [4.331, 3.333, 23.53], [5.804, 6.796, 22.02], [9.655, 2.052, 18.612], [9.858, 8.452, 21.207], [2.945, 4.917, 19.705], [4.236, 4.29, 18.394], [9.416, 6.989, 18.95], [1.812, 1.43, 17.636], [3.224, 8.359, 23.276], [0.522, 6.417, 13.486], [1.436, 5.009, 21.837], [5.698, 3.263, 21.99], [8.158, 1.596, 23.168], [0.767, 7.006, 21.82], [10.422, 0.708, 16.084], [5.768, 10.036, 16.31], [7.304, 8.692, 16.377], [2.984, 5.012, 23.139], [3.785, 10.314, 23.725], [9.331, 4.43, 21.342], [10.552, 5.806, 16.519], [0.366, 3.207, 22.096], [10.597, 10.621, 18.072], [6.404, 8.745, 22.821], [7.253, 6.584, 23.517], [4.191, 4.916, 21.494], [6.719, 4.982, 21.613], [9.311, 10.352, 19.809], [9.118, 10.118, 23.13], [1.53, 8.954, 22.367], [3.798, 7.871, 19.492], [7.044, 1.49, 17.851], [5.659, 10.466, 18.244], [7.991, 1.603, 19.613], [8.379, 8.218, 22.691], [4.547, 1.671, 18.301], [9.527, 3.266, 23.649], [6.56, 8.344, 18.195], [1.853, 3.342, 23.702], [1.955, 6.768, 23.581], [1.508, 1.35, 22.161], [8.754, 9.531, 17.469], [8.527, 5.173, 15.991], [7.072, 4.841, 14.542], [7.387, 4.675, 17.477], [10.616, 10.446, 21.568], [4.258, 8.386, 21.618], [6.771, 10.264, 19.961], [2.835, 1.29, 19.343], [6.542, 0.653, 23.907], [0.79, 6.74, 18.101], [7.533, 7.496, 20.951], [1.293, 10.557, 19.835], [8.434, 7.146, 15.85], [8.306, 8.617, 19.404], [5.778, 3.281, 17.782], [3.637, 0.402, 14.036], [8.29, 4.91, 23.015], [2.179, 7.007, 20.394], [6.822, 1.535, 21.603], [3.933, 9.862, 19.13], [0.786, 8.741, 17.537], [7.052, 3.349, 23.498], [9.683, 6.642, 23.027], [4.208, 1.537, 21.654], [4.409, 6.624, 23.539], [9.116, 1.543, 14.911], [3.084, 1.733, 23.3], [6.68, 3.229, 19.738], [5.381, 6.475, 13.548], [0.506, 3.419, 17.392], [1.946, 1.326, 15.196], [5.793, 10.826, 14.293], [1.717, 4.966, 13.645], [3.94, 8.168, 14.498], [2.897, 6.768, 18.102], [6.612, 8.163, 14.384], [2.338, 3.007, 20.185], [10.436, 8.223, 15.44], [7.848, 5.33, 19.668], [3.03, 9.304, 13.764], [10.278, 1.548, 13.32], [5.36, 3.182, 15.69], [7.241, 2.076, 14.348], [1.572, 3.73, 14.755], [5.18, 6.636, 19.959], [9.122, 10.444, 11.506], [9.37, 3.344, 15.68]]}, "run_times": ["melt and quench of 2 cells with the learned potential PET-MAD, 64 runs (163 atoms): 2,409 to 5,309 s each on 4 vCPUs (AMD EPYC, Intel Xeon).", "r²SCAN relaxation, 127 runs (163 atoms): 123 to 1,104 s each on 16 vCPUs (AMD EPYC, Intel Xeon).", "HSE06 single point, 4 runs (163 atoms): 705 to 958 s each on 16 vCPUs (AMD EPYC, Intel Xeon)."]}